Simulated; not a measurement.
{"formula": "RbAg2Br3", "space_group": "Cmcm", "property": "orbital make-up of the electronic states", "method": {"name": "r²SCAN+rVV10, with Löwdin's projections of the states", "program": "our DFT code", "known_error": "In our tests on 61 crystals, our DFT code and VASP agreed within 0.05 eV on a centre and 1 point on a share nine times in ten, but another choice of orbitals often changes a share by 10 to 60% of itself, and typically moves a centre by 0.1 eV, or by 0.3 for an early metal's d and 0.7 for a metal's p."}, "notes": ["Our DFT code projects the states on free atoms' orbitals, made orthogonal by Löwdin's method, and our own script averages over energy, so counts and shares are approximate.", "A shell's centre is the mean energy of the middle 80% of its filled states, over all its element's atoms, and its marks are the means around their 10% and 90% points. Its count includes its share of the bonds, so a formally empty shell has one too.", "Energies are from the valence-band top, and states are counted down to −12 eV, or −17 for Rb 4p and Br 4p. A shell may have gaps between its marks, so its centre is a mean and needn't be a level. Weight in a distant band can pull a mark far out, and the centre too.", "The shares of the highest filled and the lowest empty state are means over any states that are degenerate with them. Those within 0.3 eV can differ, since a flatter band nearby can outweigh that state.", "These states are calculated without spin–orbit coupling, which would split Br 4p and Rb 4p.", "The remaining notes are on the crystal's structure and ground state.", "r²SCAN+rVV10 puts Cu's and Ag's filled d levels too high, so such a compound's gap is typically 1 to 2 eV too narrow, and can close."], "caution": "Some of these results are doubtful; see the notes after them.", "structure": {"cell": {"a": 10.034, "b": 13.369, "c": 5.64}, "sites": [["Rb", "4c", 0, 0.2175, 0.25], ["Ag", "8e", 0.3094, 0, 0], ["Br", "4c", 0, 0.6139, 0.25], ["Br", "8g", 0.1969, 0.8553, 0.25]], "relaxed_in": "r²SCAN+rVV10", "starting_structure": "a calculated one from the Alexandria database"}, "values": {"filled_shells": {"Rb 4p": {"electrons_per_atom": 6.0, "centre_eV": -9.92, "lower_mark_eV": -10.0, "upper_mark_eV": -9.9}, "Ag 4d": {"electrons_per_atom": 9.9, "centre_eV": -2.5, "lower_mark_eV": -3.8, "upper_mark_eV": -0.7}, "Br 4p": {"electrons_per_atom": 5.6, "centre_eV": -2.03, "lower_mark_eV": -3.8, "upper_mark_eV": -0.4}}, "shares_within_0.3_eV_of_the_valence_band_top_percent": {"Br 4p": 66, "Ag 4d": 32, "the rest": 2}, "shares_within_0.3_eV_of_the_conduction_band_bottom_percent": {"Br 4p": 17, "Ag 4d": 2, "the rest": 80}, "shares_of_the_highest_filled_state_percent": {"Br 4p": 72, "Ag 4d": 26, "the rest": 2}, "shares_of_the_lowest_empty_state_percent": {"Br 4p": 13, "Ag 4d": 3, "the rest": 84}}, "ground_state": {"method": "r²SCAN+rVV10", "program": "our DFT code", "energy_above_hull_meV_per_atom": 40, "magnetic_order": "none"}, "notes_on_the_results": {"notes": ["The highest energy at which Rb 4p holds most of the states is −9.83 eV, and the next band begins 5.25 eV above that.", "The rest of the states lies in shells that aren't named, such as most elements' outer s, or in no orbital, as between the atoms. At the conduction-band bottom it is so large that the named shells are a poor description. Most metals' empty p shells aren't projected on, so their neighbours' counts and shares take in part of that weight."]}, "run_times": {"this_property": ["Our DFT code, r²SCAN+rVV10 single point with density of states (12 atoms, 45 k-points, 490-point k-mesh for the density of states): 29 s on 16 vCPUs (Intel Xeon)."]}}